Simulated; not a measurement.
{"material": "Ta(110) on Ti-ended Ti₂AlN(0001) (211 MAX structure)", "family": "metal films on conducting carbides and nitrides", "design": {"metal": "Ta(110)", "substrate": "Ti2AlN(0001):Ti"}, "interface": "Ta(110) on Ti-ended Ti₂AlN(0001) (211 MAX structure)", "metal_structure": "bcc", "model": "A clean film on a clean face, at 0 K. It is strained to a common cell with at least six of its atoms to a layer, and never to a smaller one or a multiple of that, even where the two lattices match, so it usually meets the face at many different sites. The work of adhesion is the work to part them, or twice the metal's surface energy if that is less. The contact angle follows from it by the Young–Dupré equation.", "method": "r²SCAN+rVV10 with PAW at 450 eV, in the DFT code. The learned potential PET-MAD searched for the face's reconstruction and the film's placing, and DFT relaxed the lowest that it found, with the ceramic's lower half held and the film's outer layers rigid. There is no dipole correction. Each material's crystal and surface energy, and an insulator's band edges, were calculated once beforehand, and aren't among this design's timed runs.", "check_against_measurements": {"summary": "The work of adhesion was compared with published wetting, mostly read at second hand (Samsonov 1980, Xiao 1996, Nicholas 1998, Frage 2002, and others). Nearly all is of liquid drops, whose works were divided by 0.78, the median ratio of the liquids' measured tensions to the calculated surface energies. Only six pairs on these crystals were scored, too few for a verdict. Changes between Ag, Cu, Co and Ni on TiN were 0.89 J/m² off, against 1.68 for predicting none. The one change of substrate was 2.7 J/m² off, against a single doubtful angle for Co on ZrN, so the least change is supported only for a change of metal. On TiN and TiC, Ag, Cu, Co and Sn came out 0.5 to 1.2 J/m² too high. Pairs that reacted in the laboratory or were disputed were left out, though some are allowed here, such as Co on TiC. The angle was not scored, and the height is unchecked. Those six are all on the rock salt structure. Two that were found later, Cu on Mo₂C and Ag on Ti₂SnC, were missed by 0.1 and 0.2 J/m². The second was calculated to wet fully, so its value is just twice silver's surface energy. The other structures are unchecked, as are films of Sb, Bi and compounds.", "properties": {"work of adhesion": {"bar": "missed, with an error in a change of 1.30 J/m² where at most 0.45 was allowed, on 4 independent changes where 8 were needed", "least_change_taken_as_resolved": "1.5 J/m²"}}}, "warnings": ["This face's ending names its highest atoms, or an ionic crystal's highest cation, which needn't make up its whole outer plane."], "work_of_adhesion_J_per_m2": 5.11, "work_to_part_J_per_m2": 5.11, "work_to_part_before_sides_relax_J_per_m2": 5.25, "work_to_part_by_PET_MAD_J_per_m2": 4.76, "given_back_as_sides_relax_J_per_m2": {"film": 0.09, "ceramic": 0.05}, "contact_angle_degrees": 38, "metal_surface_energy_J_per_m2": 2.86, "ceramic_surface_energy_mean_of_both_faces_J_per_m2": 2.55, "first_layer_above_highest_ceramic_atom_angstrom": 2.44, "first_layer_to_nearest_ceramic_atom": {"Ta–Al": {"least_angstrom": 7.11, "mean_angstrom": 7.14, "film_atoms": 10, "film_atoms_near_the_least": 10, "near_means_within_angstrom": 0.35}, "Ta–Ti": {"least_angstrom": 2.63, "mean_angstrom": 2.75, "film_atoms": 10, "film_atoms_near_the_least": 10, "near_means_within_angstrom": 0.35}, "Ta–N": {"least_angstrom": 3.65, "mean_angstrom": 3.78, "film_atoms": 10, "film_atoms_near_the_least": 10, "near_means_within_angstrom": 0.35}}, "in_the_top_angstrom_of_a_cell_of_the_bare_face": "1 Ti", "area_angstrom2": 76.4, "film_principal_strains": [0.045, -0.0474], "angle_as_laid_between_film_shortest_in_plane_bond_and_face_shortest_repeat_degrees": 15.3, "k_mesh": [4, 3, 1], "crystals": ["Ti₂AlN is indexed in P63/mmc, with a = 2.971 Å, c = 13.601 Å, as DFT relaxed it. It started from the Materials Project's entry mp-4978, which PET-MAD relaxed first."], "structure_relaxed_by_PET_MAD": {"cell_angstrom": [[-1.485, 7.719, 0.0], [-8.913, -5.146, 0.0], [0.0, 0.0, 31.924]], "elements": ["Al", "Al", "Al", "Al", "Al", "Al", "Al", "Al", "Al", "Al", "Ti", "Ti", "Ti", "Ti", "Ti", "Ti", "Ti", "Ti", "Ti", "Ti", "N", "N", "N", "N", "N", "N", "N", "N", "N", "N", "Ti", "Ti", "Ti", "Ti", "Ti", "Ti", "Ti", "Ti", "Ti", "Ti", "Al", "Al", "Al", "Al", "Al", "Al", "Al", "Al", "Al", "Al", "Ti", "Ti", "Ti", "Ti", "Ti", "Ti", "Ti", "Ti", "Ti", "Ti", "N", "N", "N", "N", "N", "N", "N", "N", "N", "N", "Ti", "Ti", "Ti", "Ti", "Ti", "Ti", "Ti", "Ti", "Ti", "Ti", "Ta", "Ta", "Ta", "Ta", "Ta", "Ta", "Ta", "Ta", "Ta", "Ta", "Ta", "Ta", "Ta", "Ta", "Ta", "Ta", "Ta", "Ta", "Ta", "Ta", "Ta", "Ta", "Ta", "Ta", "Ta", "Ta", "Ta", "Ta", "Ta", "Ta", "Ta", "Ta", "Ta", "Ta", "Ta", "Ta", "Ta", "Ta", "Ta", "Ta"], "positions_angstrom": [[-7.427, -0.858, 5.5], [-8.913, 1.715, 5.5], [-4.456, -0.858, 5.5], [-5.942, 1.715, 5.5], [-7.427, 4.288, 5.5], [-2.971, 1.715, 5.5], [-4.456, 4.288, 5.5], [-8.913, -3.431, 5.5], [-1.485, 4.288, 5.5], [-2.971, 6.861, 5.5], [-5.942, -1.715, 7.725], [-7.427, 0.858, 7.725], [-2.971, -1.715, 7.725], [-4.456, 0.858, 7.725], [-5.942, 3.43, 7.725], [-1.485, 0.858, 7.725], [-2.971, 3.43, 7.725], [-7.427, -4.288, 7.725], [-8.913, -1.715, 7.725], [-1.485, 6.003, 7.725], [-7.427, -2.573, 8.906], [-8.913, -0.0, 8.906], [-5.942, 5.146, 8.906], [-5.942, -0.0, 8.906], [-7.427, 2.573, 8.906], [-2.971, -0.0, 8.906], [-4.456, 2.573, 8.906], [-1.485, 7.718, 8.906], [-1.485, 2.573, 8.906], [-2.971, 5.146, 8.906], [-7.427, -0.858, 10.068], [-8.913, 1.715, 10.068], [-4.456, -0.858, 10.068], [-5.942, 1.715, 10.068], [-5.942, -3.43, 10.068], [-2.971, 1.715, 10.068], [-4.456, 4.288, 10.068], [-8.913, -3.43, 10.068], [-1.486, 4.288, 10.068], [-1.486, -0.858, 10.068], [-5.938, -1.714, 12.298], [-7.422, 0.862, 12.296], [-2.975, -1.712, 12.295], [-4.457, 0.859, 12.302], [-5.944, 3.429, 12.298], [-1.487, 0.87, 12.296], [-2.974, 3.428, 12.292], [-7.427, -4.274, 12.295], [-8.908, -1.711, 12.292], [-1.486, 6.015, 12.29], [-7.413, -0.857, 14.53], [-8.917, 1.732, 14.527], [-4.443, -0.865, 14.541], [-5.946, 1.701, 14.541], [-7.431, 4.284, 14.538], [-2.973, 1.718, 14.539], [-4.46, 4.279, 14.527], [-8.917, -3.408, 14.538], [-1.486, 4.299, 14.515], [-2.976, 6.878, 14.532], [-7.422, -2.547, 15.722], [-8.915, 0.033, 15.645], [-5.912, 5.116, 15.692], [-5.932, -0.021, 15.71], [-7.465, 2.576, 15.709], [-2.969, -0.007, 15.701], [-4.46, 2.559, 15.705], [-1.52, 7.743, 15.68], [-1.481, 2.609, 15.694], [-2.958, 5.155, 15.643], [-5.86, -1.756, 16.832], [-7.42, 0.858, 16.855], [-4.403, 5.964, 16.877], [-4.453, 0.833, 16.883], [-5.967, 3.356, 16.841], [-1.54, 0.917, 16.878], [-2.975, 3.446, 16.826], [-8.998, 3.466, 16.83], [-8.898, -1.622, 16.816], [-1.491, 6.038, 16.847], [-10.77, 5.274, 19.365], [-8.081, 6.309, 19.372], [-5.17, 7.07, 19.344], [-11.11, 2.478, 19.341], [-8.18, 3.378, 19.377], [-5.437, 4.303, 19.35], [-11.582, -0.259, 19.316], [-8.824, 0.534, 19.324], [-7.452, 9.132, 19.316], [-13.542, 4.635, 19.306], [-11.92, 6.448, 21.704], [-9.099, 7.24, 21.712], [-6.272, 8.04, 21.703], [-12.35, 3.624, 21.693], [-9.536, 4.396, 21.715], [-6.726, 5.216, 21.707], [-12.821, 0.81, 21.685], [-9.989, 1.557, 21.704], [-7.158, 2.383, 21.712], [-4.334, 3.141, 21.694], [-10.733, 5.445, 24.094], [-7.91, 6.217, 24.094], [-5.088, 6.989, 24.094], [-11.178, 2.615, 24.094], [-8.356, 3.387, 24.094], [-5.534, 4.159, 24.094], [-11.624, -0.215, 24.094], [-8.802, 0.557, 24.094], [-7.465, 9.047, 24.094], [-13.555, 4.674, 24.094], [-11.921, 6.474, 26.424], [-9.099, 7.246, 26.424], [-6.276, 8.018, 26.424], [-12.367, 3.644, 26.424], [-9.544, 4.416, 26.424], [-6.722, 5.188, 26.424], [-12.812, 0.814, 26.424], [-9.99, 1.586, 26.424], [-7.168, 2.358, 26.424], [-4.345, 3.13, 26.424]]}, "structure_relaxed_by_DFT": {"cell_angstrom": [[-1.485, 7.719, 0.0], [-8.913, -5.146, 0.0], [0.0, 0.0, 31.924]], "elements": ["Al", "Al", "Al", "Al", "Al", "Al", "Al", "Al", "Al", "Al", "Ti", "Ti", "Ti", "Ti", "Ti", "Ti", "Ti", "Ti", "Ti", "Ti", "N", "N", "N", "N", "N", "N", "N", "N", "N", "N", "Ti", "Ti", "Ti", "Ti", "Ti", "Ti", "Ti", "Ti", "Ti", "Ti", "Al", "Al", "Al", "Al", "Al", "Al", "Al", "Al", "Al", "Al", "Ti", "Ti", "Ti", "Ti", "Ti", "Ti", "Ti", "Ti", "Ti", "Ti", "N", "N", "N", "N", "N", "N", "N", "N", "N", "N", "Ti", "Ti", "Ti", "Ti", "Ti", "Ti", "Ti", "Ti", "Ti", "Ti", "Ta", "Ta", "Ta", "Ta", "Ta", "Ta", "Ta", "Ta", "Ta", "Ta", "Ta", "Ta", "Ta", "Ta", "Ta", "Ta", "Ta", "Ta", "Ta", "Ta", "Ta", "Ta", "Ta", "Ta", "Ta", "Ta", "Ta", "Ta", "Ta", "Ta", "Ta", "Ta", "Ta", "Ta", "Ta", "Ta", "Ta", "Ta", "Ta", "Ta"], "positions_angstrom": [[-7.427, -0.858, 5.5], [-8.913, 1.715, 5.5], [-4.456, -0.858, 5.5], [-5.942, 1.715, 5.5], [-7.427, 4.288, 5.5], [-2.971, 1.715, 5.5], [-4.456, 4.288, 5.5], [-8.913, -3.431, 5.5], [-1.485, 4.288, 5.5], [-2.971, 6.861, 5.5], [-5.942, -1.715, 7.725], [-7.427, 0.858, 7.725], [-2.971, -1.715, 7.725], [-4.456, 0.858, 7.725], [-5.942, 3.43, 7.725], [-1.485, 0.858, 7.725], [-2.971, 3.43, 7.725], [-7.427, -4.288, 7.725], [-8.913, -1.715, 7.725], [-1.485, 6.003, 7.725], [-7.427, -2.573, 8.906], [-8.913, -0.0, 8.906], [-5.942, 5.146, 8.906], [-5.942, -0.0, 8.906], [-7.427, 2.573, 8.906], [-2.971, -0.0, 8.906], [-4.456, 2.573, 8.906], [-1.485, 7.718, 8.906], [-1.485, 2.573, 8.906], [-2.971, 5.146, 8.906], [-7.427, -0.858, 10.068], [-8.913, 1.715, 10.068], [-4.456, -0.858, 10.068], [-5.942, 1.715, 10.068], [-5.942, -3.43, 10.068], [-2.971, 1.715, 10.068], [-4.456, 4.288, 10.068], [-8.913, -3.43, 10.068], [-1.486, 4.288, 10.068], [-1.486, -0.858, 10.068], [-5.93, -1.714, 12.303], [-7.424, 0.865, 12.3], [-2.966, -1.708, 12.3], [-4.452, 0.859, 12.305], [-5.943, 3.431, 12.304], [-1.479, 0.867, 12.302], [-2.966, 3.431, 12.298], [-7.423, -4.276, 12.302], [-8.906, -1.71, 12.297], [-1.484, 6.016, 12.295], [-7.411, -0.853, 14.533], [-8.908, 1.738, 14.536], [-4.438, -0.86, 14.545], [-5.94, 1.72, 14.537], [-7.421, 4.298, 14.549], [-2.963, 1.725, 14.538], [-4.449, 4.298, 14.536], [-8.91, -3.405, 14.543], [-1.476, 4.306, 14.528], [-2.962, 6.884, 14.54], [-7.412, -2.541, 15.717], [-8.898, 0.035, 15.664], [-5.909, 5.125, 15.714], [-5.926, -0.001, 15.7], [-7.439, 2.585, 15.71], [-2.968, 0.003, 15.7], [-4.444, 2.566, 15.696], [-1.503, 7.75, 15.7], [-1.475, 2.602, 15.694], [-2.952, 5.157, 15.671], [-5.865, -1.728, 16.873], [-7.407, 0.872, 16.864], [-4.405, 5.994, 16.887], [-4.448, 0.846, 16.893], [-5.93, 3.37, 16.873], [-1.536, 0.911, 16.897], [-2.963, 3.439, 16.858], [-8.961, 3.472, 16.865], [-8.899, -1.642, 16.853], [-1.478, 6.04, 16.858], [-10.776, 5.242, 19.36], [-8.074, 6.286, 19.385], [-5.173, 7.077, 19.327], [-11.116, 2.464, 19.326], [-8.209, 3.336, 19.38], [-5.49, 4.321, 19.356], [-11.621, -0.268, 19.301], [-8.814, 0.48, 19.302], [-7.474, 9.132, 19.298], [-13.552, 4.624, 19.3], [-11.936, 6.445, 21.683], [-9.108, 7.233, 21.692], [-6.276, 8.029, 21.678], [-12.341, 3.625, 21.679], [-9.535, 4.384, 21.708], [-6.738, 5.205, 21.712], [-12.846, 0.803, 21.675], [-10.002, 1.553, 21.672], [-7.168, 2.361, 21.693], [-4.338, 3.133, 21.682], [-10.733, 5.44, 24.014], [-7.911, 6.212, 24.014], [-5.088, 6.984, 24.014], [-11.179, 2.61, 24.014], [-8.356, 3.382, 24.014], [-5.534, 4.154, 24.014], [-11.624, -0.22, 24.014], [-8.802, 0.552, 24.014], [-7.465, 9.042, 24.014], [-13.556, 4.668, 24.014], [-11.922, 6.47, 26.344], [-9.099, 7.241, 26.344], [-6.277, 8.013, 26.344], [-12.367, 3.639, 26.344], [-9.545, 4.411, 26.344], [-6.722, 5.183, 26.344], [-12.813, 0.809, 26.344], [-9.99, 1.581, 26.344], [-7.168, 2.353, 26.344], [-4.346, 3.125, 26.344]]}, "run_times": ["search of a film's placings with PET-MAD (120 atoms): 37 s on 16 vCPUs (Intel Xeon).", "r²SCAN+rVV10 relaxation of a slab, 5 runs (40 to 120 atoms): 31 to 390 s each on 16 vCPUs (AMD EPYC, Intel Xeon)."]}